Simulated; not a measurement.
{"formula": "InAl3N4", "space_group": "Cm", "property": "vacancy", "of": {"defect": "N vacancy", "site": ["N", "2a", 0.4232, 0, 0.734], "charge": 0}, "method": {"name": "r²SCAN supercell, relaxed in a fixed cell", "program": "dft", "known_error": "In 25 pure metals the vacancy's energy was 0.3 eV from the measured one on average and up to 1.1 eV off, and five vacancies other than O's in compounds with a gap were 0.2 to 1.1 eV too low; no alloy or metallic compound was checked, and of magnetic compounds only two oxides, whose O vacancies were 0.3 and 0.9 eV too high."}, "notes": ["It is in a supercell of 80 atoms that repeats every 10.0 Å.", "In the compound the chemical potential of N is at most its element's, and wherever it is lower, the vacancy costs less by as much.", "This functional tends to spread electrons that may really be localised, with a distortion and a deep level, and no starting structure was made to localise one.", "Only the neutral defect was calculated, though in a crystal with a gap a charged one may cost less.", "An element's sites are numbered in the order in which the structure lists them.", "The remaining notes are on the crystal's structure and ground state.", "The gap in r²SCAN is typically 20 to 30% too narrow, by our tests."], "structure": {"cell": {"a": 11.774, "b": 3.202, "c": 5.575, "beta": 117.84}, "sites": [["In", "2a", 0, 0, 0], ["Al", "2a", 0.2443, 0, 0.5813], ["Al", "2a", 0.4968, 0, 0.5036], ["Al", "2a", 0.7546, 0, 0.0932], ["N", "2a", 0.2037, 0, 0.2049], ["N", "2a", 0.4232, 0, 0.734], ["N", "2a", 0.6861, 0, 0.6944], ["N", "2a", 0.9375, 0, 0.2983]], "relaxed_in": "r²SCAN", "starting_structure": "an ordered model of a disordered alloy, made by putting other elements into a structure from the Materials Project or the Crystallography Open Database and relaxing it with the learned potential PET-OMat"}, "values": {"formation_energy_with_its_atom_put_in_its_element_eV": 3.1, "the_same_with_no_atom_moved_eV": 3.77, "element_as": "N₂ molecules", "change_of_net_moment_muB": null}, "ground_state": {"method": "r²SCAN", "program": "dft", "energy_above_hull_meV_per_atom": 85, "magnetic_order": "none"}, "notes_on_the_results": {"notes": ["Of the sites that DFT relaxed, the cheapest is N2. In the unrelaxed cell, electrons or holes crowd the bands, for which our own rough estimate has taken 0.49 eV off. Without such corrections, relaxing gains 0.80 eV.", "Relaxing moves the nearest atoms: 2 Al by 0.17 Å outwards on average; 2 In by 0.29 Å inwards on average. The only distance that shortens by 0.4 Å or more, to under 3.6 Å, is In–In, from 3.20 to 2.73 Å.", "It has no moment in this cell, where both spins share an odd number of electrons equally, though a lone vacancy would have at least one unpaired. A state with 1.0 μB lies 0.19 eV lower in this cell. It was set aside, since it lies higher once each has its estimated correction for band filling. That estimate is rough for such a vacancy, so its moment is unsure. The crystal's gap in r²SCAN is 2.75 eV, and the vacancy leaves 1.0 electrons in the conduction band or near it. Electrons or holes crowd the band of so small a cell, and an estimate of that, 0.39 eV, has been taken off the energy. Even so, the vacancy's energy can lie 0.5 eV from a lone one's.", "A learned potential (PET-OMat) gave DFT its first guess, and found no other low minimum by pushing the atoms around this vacancy. Further sites were relaxed only with that potential, which puts N4, N1 and N3 higher, though it can misrank them."]}, "run_times": {"this_property": ["The learned potential PET-OMat, relaxations of a supercell with a vacancy (79 atoms, 4 defect positions): 37 s on 16 vCPUs (AMD EPYC).", "r²SCAN relaxation in a fixed cell, 3 runs (9 k-points): from 22 s (80 atoms, 4 steps) to 50 s (79 atoms, spin-polarised, 6 steps) on 16 vCPUs (AMD EPYC), summing to 1.7 min.", "r²SCAN single point, 4 runs (79 atoms): from 15 s (9 k-points) to 30 s (3×3×3 k-mesh) on 16 vCPUs (AMD EPYC), summing to 1.7 min.", "r²SCAN single point, 2 runs (8 atoms): 7 s (90 k-points) and 12 s (270 k-points) on 4 vCPUs (AMD EPYC).", "Together these used 66 vCPU-minutes.", "Its runs, timed or not, include those on the perfect crystal, but not any shared ones behind its element's energy."]}}